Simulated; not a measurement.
{"formula": "GaN", "space_group": "F-43m", "property": "relaxed structure and ground state", "method": {"name": "r²SCAN+rVV10", "program": "dft", "in_general": "The crystal is relaxed with density functional theory in a plane-wave PAW code, using r²SCAN+rVV10, with spin. That is r²SCAN, a meta-GGA functional, with the nonlocal rVV10 term for dispersion forces. DFT starts from a learned potential's guess (PET-MAD or PET-OMat) where that lies near the starting structure, and from the starting structure too where the guess goes far. A few collinear magnetic orders are tried wherever a moment survives, and the relaxation keeps the starting symmetry unless such an order lowers it. All this is at 0 K, for perfectly ordered crystals, without zero-point energy, spin–orbit coupling or a Hubbard U."}, "values": {"volume_Å3_per_atom": 11.3, "density_g_per_cm3": 6.15, "formation_energy_eV_per_atom": -0.706, "cohesive_energy_eV_per_atom": 4.62, "band_gap_eV": 2.17, "least_direct_gap_eV": 2.17, "magnetic_order": "none"}, "structure": {"cell": {"a": 4.488}, "sites": [["Ga", "4a", 0, 0, 0], ["N", "4c", 0.25, 0.25, 0.25]], "relaxed_in": "r²SCAN+rVV10", "starting_structure": "a calculated one from the Open Quantum Materials Database", "before_relaxation": {"space_group": "F-43m", "cell": {"a": 4.516}, "sites": [["Ga", "4a", 0, 0, 0], ["N", "4c", 0.25, 0.25, 0.25]]}}, "notes_on_the_results": {"notes": ["Relaxed GaN: space group F-43m, 2 atoms in the primitive cell, 11.30 Å³ per atom, 6.15 g/cm³", "Neighbours: Ga has 4 N at 1.94 Å [GaN₄ tetrahedron]. N has 4 Ga at 1.94 Å. The shortest Ga–Ga distance is 3.17 Å.", "Formation energy: −0.706 eV per atom, from α-Ga (space group Cmce) and N₂ molecules.", "Magnetism: no moments survive from a start with parallel spins.", "Band gap (r²SCAN+rVV10): 2.17 eV, direct, at Γ."]}, "run_times": {"this_calculation": ["r²SCAN+rVV10 single point, 2 runs (2 atoms): 3 s (12×12×12 k-mesh) and 5 s (7×7×7 k-mesh, spin-polarised) on 4 vCPUs (AMD EPYC).", "r²SCAN+rVV10 relaxation (2 atoms, 7×7×7 k-mesh, 4 steps): 6 s on 4 vCPUs (AMD EPYC).", "r²SCAN+rVV10 single point with band energies, 2 runs (2 atoms, 7×7×7 k-mesh): 2 s (bands at 2 k-points) and 3 s (bands at 96 k-points) on 4 vCPUs (AMD EPYC).", "Together these used 76 vCPU-seconds."]}}